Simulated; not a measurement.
{"formula": "RbSnP", "space_group": "P6_3mc", "property": "relaxed structure and formation energy", "method": {"name": "r²SCAN+rVV10", "program": "dft"}, "notes": ["A learned potential took the relaxation's first steps, and DFT finished it. No distortion of lower symmetry was looked for, except any that an order of spins or orbitals brings, so the crystal may be unstable against one.", "The values with spin–orbit coupling rest on a further run, with no atom moved. All the others leave it out.", "The hull is built from a list of measured and predicted phases of these elements, in the same method. Most of those were relaxed by a learned potential and then loosely by DFT, which in a few left the potential's cell as it was.", "The formation energy is relative to bcc Rb, grey Sn and black P (measured enthalpies usually start from red P or else from white P, which lies higher).", "Our list of phases has no other structure of this formula, so none was compared."], "caution": "Some of these results are doubtful; see the notes after them.", "structure": {"cell": {"a": 4.024, "c": 13.229}, "sites": [["Rb", "2b", "1/3", "2/3", 0], ["Sn", "2a", 0, 0, 0.2263], ["P", "2b", "1/3", "2/3", 0.3207]], "relaxed_in": "r²SCAN+rVV10", "before_relaxation": {"source": "a calculated one, made by putting other elements into a structure from the Materials Project or the Crystallography Open Database and relaxing it with the learned potential PET-OMat", "space_group": "P6_3mc", "cell": {"a": 4.097, "c": 13.355}, "sites": [["Rb", "2b", "1/3", "2/3", 0], ["Sn", "2a", 0, 0, 0.2281], ["P", "2b", "1/3", "2/3", 0.3221]]}}, "values": {"formation_energy_eV_per_atom": -0.445, "energy_above_hull_meV_per_atom": 0, "cohesive_energy_eV_per_atom": 3.06, "band_gap_eV": 1.05, "gap_is_direct": true, "least_direct_gap_eV": 1.05, "density_g_per_cm3": 4.21, "volume_Å3_per_atom": 30.92, "magnetic_order": "none", "formation_energy_with_spin_orbit_eV_per_atom": -0.442, "band_gap_with_spin_orbit_eV": 1.04, "least_direct_gap_with_spin_orbit_eV": 1.04, "dimensions_of_bonding": 3, "is_polar": true, "nearest_neighbours_Å": {"Sn–P": 2.64, "Rb–P": 3.32}, "neighbours": {"Rb": "3 P at 3.32 Å [RbP₃, with angles of 75°]", "Sn": "3 P at 2.64 Å [SnP₃ trigonal pyramid]", "P": "3 Sn at 2.64 Å and 3 Rb at 3.32 Å [PSn₃Rb₃ octahedron, angles 75 to 99°]"}, "shortest_distances_of_other_pairs_Å": {"Rb–Sn": 3.79}, "lowest_mixture_of_other_formulas": [{"formula": "Rb2P3", "space_group": "Fmmm", "share_of_atoms": 0.556, "formation_energy_eV_per_atom": -0.567, "structure_is_from": "the Materials Project"}, {"formula": "RbSn3", "space_group": "C2/m", "share_of_atoms": 0.444, "formation_energy_eV_per_atom": -0.232, "structure_is_by_analogy": true}], "energy_above_that_mixture_meV_per_atom": -27}, "notes_on_the_results": {"notes": ["Through its 3 P, Sn shares corners with 6 Sn (Sn–P–Sn 99°). That count leaves out Rb.", "The strongest bonds, judged by their lengths, form a three-dimensional network only if contacts that aren't among the listed neighbours are counted too, of which the shortest is Rb–Sn at 3.79 Å.", "The relaxed crystal is itself among the listed phases, one built by analogy with a form of NaSnP.", "No moments survive from a start with parallel spins.", "The band gap is direct, at Γ.", "At its size, the gap in r²SCAN+rVV10 is typically 20 to 40% too narrow, by our tests, and can be under half the real one."], "on_the_method": {"known_error": "On compounds with a large volume per atom in our tests, it missed measured formation enthalpies by 0.06 eV per atom and volumes by 1.7% on average. Its competing phases and elements may have used any of our builds. Put on one zero, their energies agreed within 0.13 meV per atom in nine of ten, but about one magnetic run in fifty ended in another state."}}, "run_times": {"relaxation_and_ground_state": ["The learned potential PET-MAD, first guess at the structure, which DFT may not use (6 atoms): 18 s on 4 vCPUs (AMD EPYC).", "r²SCAN+rVV10 single point, 3 runs (6 atoms): from 6 s (50 k-points) to 15 s (72 k-points, spin-polarised) on 4 vCPUs, summing to 34 s.", "r²SCAN+rVV10 relaxation (6 atoms, 147 k-points, 5 steps): 10 s on 4 vCPUs (AMD EPYC).", "r²SCAN+rVV10 single point with band energies, 2 runs (6 atoms, 72 k-points): 9 s (bands at 48 k-points) and 11 s (bands at 3 k-points) on 4 vCPUs.", "r²SCAN+rVV10+SOC single point with band energies (6 atoms, 50 k-points, bands at 10 k-points): 11 s on 4 vCPUs (AMD EPYC).", "Together these used 6.2 vCPU-minutes."]}}